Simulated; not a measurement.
{"defect": "a vacancy of Si", "passivant": "H", "place": "3.5 Å into the Si₀.₇₅Ge₀.₂₅ from interface 1, strained Si₀.₇₅Ge₀.₂₅(001) under SiO₂", "stack": "SiO₂ on strained Si₀.₇₅Ge₀.₂₅(001)", "series": ["H at one Si vacancy (at Si88, a vacancy of Si) in a stack of SiO₂ on strained Si₀.₇₅Ge₀.₂₅(001), by the number of passivating atoms"], "model": "The clean cell has 208 atoms and is 10.9 × 10.9 Å in the plane. It repeats 18 Å of Si₀.₇₅Ge₀.₂₅ and 12 Å of amorphous SiO₂, with no vacuum. In the plane the Si₀.₇₅Ge₀.₂₅ has r²SCAN's lattice constant of Si (a = 5.444 Å). The alloy is ordered, but its atoms that bond to the film's anions are all Si, and so are those that bear H. Its band edges are those of a 16-atom cell of another order, which in r²SCAN lay within 0.06 eV (about 10% of the gap) of the mean of six random 64-atom ones. The film is one small, fully bonded network of about 2.2 g/cm³, which stands in for the glass. The channel's atoms with one, two and three bonds to O number 2, 5 and 2 at interface 1, and 2, 5 and 0 at interface 2. The cell has the bonds of a model of SiO₂ on Si(001). That is one of 48 networks that were annealed by switching bonds under a model of springs, with six H atoms on chosen sorts of site. The learned potential PET-MAD relaxed the lowest, and r²SCAN chose among eight for a low energy, a clean gap, a small field in the channel and a usual density. The cell was aged until 47 anneals and pushes with PET-MAD proposed nothing that r²SCAN put 0.01 eV lower. r²SCAN then relaxed its atoms and its period. A real interface has many local structures, and this is only one. The disorder of so small a cell leaves a built-in field of about 0.5 V/nm in the film, in HSE06, which shifts its levels with depth. The alloy's order has two planes of pure Si and two of half Ge in turn, which a trend with depth will follow. The three planes beside interface 2 have no Ge.", "method": "Plane-wave PAW DFT in our DFT code, with waves that fade out about a cutoff of 510 eV and end at 561, the one k-point (¼, ¼, ¼) and 0.01 eV of Gaussian smearing. The meta-GGA r²SCAN and the screened hybrid HSE06 each relaxed all the atoms, at a fixed lattice. The learned potential PET-MAD, which knows no charge, relaxed 72 starts of the bare defect and 44 with the passivant, and proposed their forms. Rough neutral single points, and then the relaxed states' orbitals, suggested which charges could be stable with the Fermi level between about -0.2 and 1.2 eV on HSE06's scale below. No charge past ±4 was tried, nor past ±2 in a cell that differs from the clean one only by an O atom or an added H. r²SCAN relaxed the likeliest forms, and any that were built by rule, with the charge +4, +3, +2, +1, 0, −1, −2, −3 or −4 when bare and +3, +2, +1, 0, −1, −2 or −3 with the passivant. In each charge that the bare defect or the passivated one held, it also relaxed any new form among the lowest two that another learned potential found from those forms and 32 or more distortions. For the bare and the passivated defect that search had two rounds, whose starts and forms are counted together, repeats included. The second had more and other distortions, and handed up to twice as many forms to r²SCAN. In the end each charge's Gaussian was moved across the layers from the defect's centre, by its fitted dipole over that charge and by 4 Å at most. The dipole was fitted again there, and that correction is the one used unless it gave a lower energy. The forms were then ranked again. HSE06 relaxed the lowest of them, and further starts. Each charge's lowest state was then solved again with a free spin and a search for lower electronic states. A charge counts only if it stays at the defect, and its periodic images are removed by this study's own solution of Komsa and Pasquarello's model for layered dielectrics. The single points are only of the charges that HSE06 holds. So small a cell can't show a shallow level. A layer's band edges are calculated apart, in the same functional on a k-mesh, and lined up by the potential at its inner atoms. They are the bulk material's, and lack a thin layer's confinement, though a monolayer's are those of the lone sheet. A crystal's have r²SCAN's shift from spin–orbit coupling, which nothing else has, and a glass's lie in the tails of its bands. No energy has vibrations or temperature.", "known_errors": "Against 10 measured activation energies of H₂'s reaction with dangling bonds and of the H's loss, with zero-point terms, HSE06 was 0.35 eV off on average (16% of their size). That missed our marks, but beat predicting no change between like cases. The others' mean misses were: HISS 0.36 eV (17%), r²SCAN 0.39 eV (18%). At the Si and Ge of a channel, its barriers counted from H₂ in the gas were on average 0.33 eV too low (21%), and its energies to free an H atom 0.48 eV too high (18%). Some of the measured barriers count from H₂ dissolved in the oxide, which could move that first error by 0.1 eV (6%) either way. Those are all in Si, SiGe, SiC or SiO₂, and no other material's, passivant's or step's energy was checked. r²SCAN's anharmonic X–H stretches were on average 2.6% from 12 measured ones, some of them on free surfaces. That failed our check, as it did no better between like cases than predicting no change. Against 10 measured levels of dangling bonds at Si and SiC under SiO₂, HSE06 was 0.58 eV off on average (28% of the gap). That failed our check, as it did no better between like cases than predicting no change. On Si its +1/0 levels were on average 0.31 eV too low (28%), and its 0/−1 levels 0.13 eV too high (12%). On SiC those of a C adatom over a second-layer C, which may not be the measured centre, were 2.01 eV too high (62%). Against 46 measured levels of main-group defects in bulk crystals, placed in the middle of such stacks' channels, HSE06 gave a value for 43, and was 0.13 eV off on average (7% of the gap). That missed our marks, but beat predicting no change between like cases. Against 24 measured levels of transition metals placed likewise, HSE06 was 0.18 eV off on average (13% of the gap). That passed our check. Against 9 measured levels in insulators, which are less surely assigned, HSE06 gave a value for 7, and was 0.54 eV off on average (8% of the insulator's calculated gap), mostly too low. That missed our marks, but beat predicting no change between like cases. Against 36 measured valence offsets at insulators, HSE06 was 0.73 eV off on average (36% of their size), mostly too low. That missed our marks, but beat predicting no change between like cases. HSE06's isotropic hyperfine couplings were a median of 22% from 9 measured ones. That missed our marks, but beat predicting no change between like cases. A 4×4 k-mesh moved r²SCAN's formation energies of seven defects by up to 0.03 eV (about 1%) in a stack on Si that is 12 Å wide, and a Si vacancy's by 0.18 eV (about 5%) in one of 11 Å. The search for forms had one round unless the method says two, and it can miss a lower one, above all in a glass. After one round, a harder search put some charge over 0.1 eV lower in r²SCAN in 18 of 70 random defects, by 0.55 eV on average (19% of those formation energies) and up to 1.3. After two, a third round did so in 8 of 50 others, by 0.47 eV on average (23% of those formation energies) and up to 1.0. A state with fewer than two unpaired electrons had our DFT code's light search for lower electronic states, and its standard one lowered none of 180 such states. In 139 defects, VASP's r²SCAN levels on the same structures differed by 0.02 eV on average (0.8% of the first layer's HSE06 gap). In 73 cases drawn at random, a wider search from another seed found a passivated form over 0.1 eV lower in r²SCAN for 21, by up to 3.44 eV (74% of its binding energy). In 69 cases, VASP's r²SCAN binding energy on the same structures differed by 0.03 eV on average (0.5%).", "notes": ["The lone interstitial: In HSE06's charge +1 it brings the new bonds Si55–H209 and Ge61–H209. In HSE06's charge −1 it brings the new bond Si64–H209.", "Where a charge has rebonded, that goes into its binding and reaction energies too.", "At a level outside the gap of Si₀.₇₅Ge₀.₂₅, one of the two charges would in time give its carrier to those bands. It stays at the defect here, since this thin cell's gap is wider or its own atoms hold it.", "Bare: In HSE06's charge +2 every held start rebonded, so that the defect left the site at which it was made, or spread into the glass. A level to a charge that stayed includes that rearrangement, which needn't be undone when the carrier returns.", "Bare: In r²SCAN charge +1 lies 0.78 eV lower, by its relaxation alone, once the defect has moved to a site nearby, which isn't counted here.", "Bare: In r²SCAN charge 0 lies 0.47 eV lower, by its relaxation alone, once the defect has moved to a site nearby, which isn't counted here.", "Bare: In r²SCAN charge −1 lies 0.62 eV lower, by its relaxation alone, once the defect has moved to a site nearby, which isn't counted here.", "Bare: In r²SCAN charge −2 lies 0.64 eV lower, by its relaxation alone, once the defect has moved to a site nearby, which isn't counted here.", "Bare: In HSE06 these atoms have left their sites in the clean stack, by up to 1.6 Å: in charge 0 and −1, Si96. The energies and levels of such a charge include that rearrangement.", "Bare: In charge 0 and −1 the atoms ended in different forms in HSE06 and r²SCAN, so part of their difference is one of structure.", "With the passivant: In r²SCAN charge −1 lies 1.00 eV lower, by its relaxation alone, once the defect has moved to a site nearby, which r²SCAN's values leave out and the other functionals' include. So its levels and U with that charge don't compare with theirs.", "With the passivant: In HSE06's charge +1, 0 and −1 a neighbouring Si has moved into the vacant site and left its own, which makes another defect.", "With the passivant: In charge +1 and 0 the atoms ended in different forms in HSE06 and r²SCAN, so part of their difference is one of structure.", "Bare: In a separate study of the same states, a cell of twice the area moved HSE06's level 0/−1 by +0.18 eV (20% of the gap) and −1/−2 by -0.25 eV (28% of the gap). So the levels aren't converged to better than that."], "conventions": "Edges, levels and orbitals count from each functional's own valence edge of Si₀.₇₅Ge₀.₂₅, where that layer comes nearest to the bare defect, though a lone interstitial inside that layer counts from the edge at its own place. A built-in field makes that edge vary with depth, which moves any energy that changes the charge. A binding energy is what it takes to remove the passivant, and a reaction energy is negative where passivation gives energy off. An energy at an edge or at mid-gap has the Fermi level there in Si₀.₇₅Ge₀.₂₅, and each defect in its lowest held charge. Atoms keep their numbers in the clean stack, added ones follow those, and z runs across the layers. Each near atom is at its periodic image nearest the defect, so a bond may cross the cell's edge. An IAO charge is an atom's charge in our DFT code's intrinsic atomic orbitals.", "band_edges_eV": {"HSE06": {"Si₀.₇₅Ge₀.₂₅": {"valence": 0.0, "conduction": 0.91}, "amorphous SiO₂": {"valence": -3.73, "conduction": 3.74}}, "HISS": {"Si₀.₇₅Ge₀.₂₅": {"valence": 0.0, "conduction": 1.17}, "amorphous SiO₂": {"valence": -4.26, "conduction": 4.29}}, "TASK": {"Si₀.₇₅Ge₀.₂₅": {"valence": 0.0, "conduction": 0.84}, "amorphous SiO₂": {"valence": -3.55, "conduction": 4.94}}, "r²SCAN": {"Si₀.₇₅Ge₀.₂₅": {"valence": 0.0, "conduction": 0.57}, "amorphous SiO₂": {"valence": -3.13, "conduction": 3.23}}, "G₀W₀ from HSE06, in the bulk crystal, on HSE06's scale, with no like correction to the defect's levels": {"known_error": "G₀W₀'s edges aren't shown to be better than the hybrids'. It has no vertex terms or vibrations, its gap of Si is 1.41 eV, or 26% over the 1.12 measured at room temperature, and a start from r²SCAN made seven crystals' gaps 6 to 15% narrower.", "Si₀.₇₅Ge₀.₂₅": {"valence": -0.55, "conduction": 0.63}}}, "binding_energy_eV": {"against a free H atom": {"with both in charge +1": {"HSE06": 3.69, "HISS": 3.77, "r²SCAN": 3.58}, "with both in charge 0": {"HSE06": 3.59, "HISS": 3.84, "r²SCAN": 3.5}, "with both in charge −1": {"HSE06": 3.67, "HISS": 3.83, "r²SCAN": 3.56}, "at the valence edge": {"HSE06": 3.59, "HISS": 3.84, "r²SCAN": 3.5}, "at mid-gap": {"HSE06": 3.67, "HISS": 3.84, "r²SCAN": 3.56}, "at the conduction edge": {"HSE06": 3.51, "HISS": 3.81, "r²SCAN": 3.55}}, "against interstitial H, as found at one place 8.3 Å into the Si₀.₇₅Ge₀.₂₅": {"at the valence edge, where HSE06 gives that the charge +1": {"HSE06": 2.43, "r²SCAN": 2.46}, "at mid-gap, where HSE06 gives that the charge −1": {"HSE06": 2.97, "r²SCAN": 2.72}, "at the conduction edge, where HSE06 gives that the charge −1": {"HSE06": 2.35, "r²SCAN": 2.43}}}, "reaction_energy_at_mid-gap_eV": {"exchanging atoms with H₂ molecules": {"HSE06": -1.41, "HISS": -1.58, "r²SCAN": -1.23}}, "effect on the gap of Si₀.₇₅Ge₀.₂₅": {"bare, it has a deep level in the gap; with the passivant, it has a deep level in the gap": ["HSE06", "HISS", "TASK", "r²SCAN"]}, "lowest_held_charges_as_the_Fermi_level_rises_through_that_gap": {"bare": {"HSE06": ["0", "−1", "−2"], "HISS": ["0", "−1", "−2"], "TASK": ["0", "−1", "−2"], "r²SCAN": ["0", "−1", "−2"]}, "passivated": {"HSE06": ["0", "−1"], "HISS": ["0", "−1"], "TASK": ["0", "−1"], "r²SCAN": ["0", "−1"]}}, "charge_transition_levels_eV": {"bare": {"+2/+1, which are never the lowest together in HSE06": {"HSE06": -0.15, "HISS": -0.06, "TASK": -0.25, "r²SCAN": -0.21}, "+2/0": {"HSE06": -0.26, "HISS": -0.14, "r²SCAN": -0.34}, "+1/0, which are never the lowest together in HSE06": {"HSE06": -0.38, "HISS": -0.22, "TASK": -0.53, "r²SCAN": -0.47}}, "passivated": {"+1/0": {"HSE06": -0.29, "HISS": -0.3}, "0/−1": {"HSE06": 0.35, "HISS": 0.66, "TASK": 0.17, "r²SCAN": 0.18}}}, "agreement_of_the_functionals": {"spread_of_the_binding_energy_at_mid-gap": "0.28 eV, or 8% of HSE06's binding energy", "all_give_the_reaction_with_the_elements_one_sign": true}, "bare_at_mid-gap_in_HSE06": [{"charge": "−1", "net_spin_moment_mu_B": 1, "atoms": [{"atom": "Si80", "bonds_angstrom": {"Si70": 2.356, "Ge71": 2.405, "Si85": 2.427}, "bond_angles_degrees": [100.2, 102.0, 103.1], "iao_charge": -0.1, "iao_charge_in_the_clean_stack": 0.03}, {"atom": "Si75", "bonds_angstrom": {"Si72": 2.377, "Ge67": 2.394, "Si83": 2.404}, "bond_angles_degrees": [95.5, 102.8, 104.7], "iao_charge": -0.11, "iao_charge_in_the_clean_stack": 0.02}, {"atom": "Si96", "bonds_angstrom": {"O196": 1.675, "Si104": 2.338, "Ge103": 2.406, "Ge91": 2.617}, "bond_angles_degrees": [97.5, 98.5, 99.8, 101.8, 117.2, 135.7], "iao_charge": 0.55, "iao_charge_in_the_clean_stack": -0.08}, {"atom": "Ge91", "bonds_angstrom": {"Si102": 2.388, "Si99": 2.408, "Si81": 2.482, "Si96": 2.617}, "bond_angles_degrees": [92.1, 95.0, 95.1, 107.6, 113.2, 152.1], "iao_charge": -0.21, "iao_charge_in_the_clean_stack": -0.21}, {"atom": "Si87", "bonds_angstrom": {"Si78": 2.342, "Si79": 2.35, "Si104": 2.363, "Ge93": 2.424}, "bond_angles_degrees": [92.2, 96.9, 107.4, 108.0, 116.9, 135.7], "iao_charge": -0.06, "iao_charge_in_the_clean_stack": 0.02}, {"atom": "Si104", "bonds_angstrom": {"O144": 1.698, "Si89": 2.33, "Si96": 2.338, "Si87": 2.363}, "bond_angles_degrees": [98.3, 101.3, 107.1, 109.7, 116.2, 121.4], "iao_charge": 0.49, "iao_charge_in_the_clean_stack": 1.03}, {"atom": "O196", "bonds_angstrom": {"Si131": 1.62, "Si96": 1.675}, "bond_angles_degrees": [126.1], "iao_charge": -0.91, "iao_charge_in_the_clean_stack": -0.91}], "distances_across_the_defect_angstrom": {"Si96–Ge91": 2.62, "Si80–Si75": 3.02, "Si80–Ge91": 3.74, "Si75–Ge91": 3.86, "Si75–Si96": 3.98, "Si80–Si96": 4.1}, "new_bonds_angstrom": {"Si87–Si104": 2.36, "Ge91–Si96": 2.62, "Si96–O196": 1.68}, "broken_bonds_angstrom": {"Si87–Si96": 4.1, "Si104–O196": 3.05}, "largest_move_of_a_host_atom_angstrom": {"within 5 Å": 1.6, "beyond": 1.03}, "hirshfeld_spins": {"Si80": 0.22, "Si75": 0.2, "Si85": 0.07, "Si83": 0.07}, "hyperfine_couplings_MHz": [{"atom": "Si80", "isotope": "Si-29", "isotropic": -479.8, "principal_values": [-520.4, -462.9, -456.1]}, {"atom": "Si75", "isotope": "Si-29", "isotropic": -475.5, "principal_values": [-512.3, -460.1, -454.2]}, {"atom": "Si85", "isotope": "Si-29", "isotropic": -113.4, "principal_values": [-125.9, -109.9, -104.5]}, {"atom": "Si83", "isotope": "Si-29", "isotropic": -93.6, "principal_values": [-105.3, -90.5, -85.0]}], "localised_orbitals": [{"spin": "up", "filling": 1.0, "share_on_the_near_atoms": 0.62, "largest_shares": {"Si80": 0.18, "Si75": 0.18, "Si85": 0.07, "Si83": 0.07}}, {"eV": 1.08, "spin": "down", "filling": 0.0, "share_on_the_near_atoms": 0.6, "largest_shares": {"Si80": 0.18, "Si75": 0.16, "Si85": 0.07, "Si83": 0.07}}], "included_correction_for_periodic_images_eV": 0.03}], "passivated_in_HSE06": [{"charge": "+1", "net_spin_moment_mu_B": 0, "atoms": [{"atom": "H209", "bonds_angstrom": {"Si96": 1.524}, "iao_charge": -0.1}, {"atom": "Si80", "bonds_angstrom": {"Si85": 2.349, "Si96": 2.369, "Si70": 2.38, "Ge71": 2.404}, "bond_angles_degrees": [93.1, 106.5, 109.5, 110.1, 111.5, 124.6], "iao_charge": 0.0, "iao_charge_in_the_clean_stack": 0.03}, {"atom": "Si75", "bonds_angstrom": {"Si83": 2.321, "Si72": 2.335, "Si96": 2.373, "Ge67": 2.397}, "bond_angles_degrees": [96.9, 106.0, 107.1, 109.1, 112.0, 125.5], "iao_charge": 0.0, "iao_charge_in_the_clean_stack": 0.02}, {"atom": "Si96", "bonds_angstrom": {"H209": 1.524, "Si80": 2.369, "Si75": 2.373}, "bond_angles_degrees": [104.4, 109.2, 110.9], "iao_charge": 0.1, "iao_charge_in_the_clean_stack": -0.08}, {"atom": "Ge91", "bonds_angstrom": {"Si81": 2.333, "Si102": 2.339, "Si99": 2.399}, "bond_angles_degrees": [106.4, 111.1, 123.7], "iao_charge": 0.07, "iao_charge_in_the_clean_stack": -0.21}, {"atom": "Si87", "bonds_angstrom": {"Si79": 2.333, "Si78": 2.339, "Ge93": 2.56}, "bond_angles_degrees": [102.2, 104.5, 107.1], "iao_charge": 0.0, "iao_charge_in_the_clean_stack": 0.02}, {"atom": "Ge103", "bonds_angstrom": {"Si105": 2.396, "Si125": 2.48, "Si104": 2.582, "Ge95": 2.627}, "bond_angles_degrees": [102.3, 102.3, 103.7, 106.0, 107.0, 131.9], "iao_charge": -0.28}, {"atom": "Si104", "bonds_angstrom": {"O196": 1.638, "O144": 1.656, "Si89": 2.501, "Ge103": 2.582}, "bond_angles_degrees": [92.8, 94.5, 101.8, 107.1, 108.6, 147.9], "iao_charge": 1.01, "iao_charge_in_the_clean_stack": 1.03}], "distances_across_the_defect_angstrom": {"Si80–Si96": 2.37, "Si75–Si96": 2.37, "Si96–Ge91": 3.66, "Si80–Si75": 3.75, "Si80–Ge91": 4.19, "Si75–Ge91": 4.33}, "new_bonds_angstrom": {"Si75–Si96": 2.37, "Si80–Si96": 2.37, "Si96–H209": 1.52, "Ge103–Si104": 2.58}, "broken_bonds_angstrom": {"Si87–Si96": 2.67, "Si96–Ge103": 3.84, "Si96–Si104": 3.54}, "largest_move_of_a_host_atom_angstrom": {"within 5 Å": 1.92, "beyond": 0.59}, "localised_orbitals": [{"eV": 0.02, "spin": "both", "filling": 0.0, "share_on_the_near_atoms": 0.61, "largest_shares": {"Ge91": 0.38, "H209": 0.07, "Si81": 0.06, "Si90": 0.06}}], "included_correction_for_periodic_images_eV": 0.06}, {"charge": "0", "net_spin_moment_mu_B": 1, "atoms": [{"atom": "H209", "bonds_angstrom": {"Si96": 1.507}, "iao_charge": -0.12}, {"atom": "Si80", "bonds_angstrom": {"Si96": 2.321, "Si85": 2.33, "Si70": 2.353, "Ge71": 2.386}, "bond_angles_degrees": [90.5, 110.5, 112.9, 113.2, 113.6, 114.1], "iao_charge": 0.02, "iao_charge_in_the_clean_stack": 0.03}, {"atom": "Si75", "bonds_angstrom": {"Si83": 2.305, "Si96": 2.333, "Si72": 2.336, "Ge67": 2.378}, "bond_angles_degrees": [92.3, 109.3, 110.8, 112.0, 112.8, 117.8], "iao_charge": 0.01, "iao_charge_in_the_clean_stack": 0.02}, {"atom": "Si96", "bonds_angstrom": {"H209": 1.507, "Si80": 2.321, "Si75": 2.333, "Ge91": 2.386}, "bond_angles_degrees": [88.3, 88.3, 88.8, 117.2, 119.7, 122.9], "iao_charge": 0.1, "iao_charge_in_the_clean_stack": -0.08}, {"atom": "Ge91", "bonds_angstrom": {"Si102": 2.363, "Si99": 2.363, "Si96": 2.386, "Si81": 2.389}, "bond_angles_degrees": [87.8, 98.2, 103.0, 118.0, 118.6, 119.8], "iao_charge": -0.21, "iao_charge_in_the_clean_stack": -0.21}, {"atom": "Si87", "bonds_angstrom": {"Si79": 2.323, "Si78": 2.333, "Ge93": 2.403}, "bond_angles_degrees": [106.5, 111.9, 114.7], "iao_charge": -0.05, "iao_charge_in_the_clean_stack": 0.02}, {"atom": "Ge103", "bonds_angstrom": {"Si105": 2.404, "Si125": 2.486, "Si104": 2.568, "Ge95": 2.614}, "bond_angles_degrees": [100.6, 102.3, 103.2, 106.3, 107.2, 132.8], "iao_charge": -0.28}, {"atom": "Si104", "bonds_angstrom": {"O196": 1.648, "O144": 1.659, "Si89": 2.49, "Ge103": 2.568}, "bond_angles_degrees": [93.4, 94.1, 100.9, 107.0, 107.2, 149.8], "iao_charge": 1.0, "iao_charge_in_the_clean_stack": 1.03}], "distances_across_the_defect_angstrom": {"Si80–Si96": 2.32, "Si75–Si96": 2.33, "Si96–Ge91": 2.39, "Si80–Si75": 3.97, "Si80–Ge91": 4.07, "Si75–Ge91": 4.15}, "new_bonds_angstrom": {"Si75–Si96": 2.33, "Si80–Si96": 2.32, "Ge91–Si96": 2.39, "Si96–H209": 1.51, "Ge103–Si104": 2.57}, "broken_bonds_angstrom": {"Si87–Si96": 4.62, "Si96–Ge103": 4.74, "Si96–Si104": 4.5}, "largest_move_of_a_host_atom_angstrom": {"within 5 Å": 3.2, "beyond": 1.05}, "hirshfeld_spins": {"Si87": 0.48}, "hyperfine_couplings_MHz": [{"atom": "Si87", "isotope": "Si-29", "isotropic": -223.5, "principal_values": [-346.8, -162.4, -161.3]}, {"atom": "Si104", "isotope": "Si-29", "isotropic": -24.3, "principal_values": [-25.5, -24.7, -22.9]}, {"atom": "Ge69", "isotope": "Ge-73", "isotropic": -10.3, "principal_values": [-15.9, -7.6, -7.3]}, {"atom": "H209", "isotope": "H-1", "isotropic": 12.0, "principal_values": [11.7, 11.7, 12.7]}], "localised_orbitals": [{"spin": "down", "filling": 0.0, "share_on_the_near_atoms": 0.54, "largest_shares": {"Si87": 0.38}}], "included_correction_for_periodic_images_eV": 0.0}, {"charge": "−1", "net_spin_moment_mu_B": 0, "atoms": [{"atom": "H209", "bonds_angstrom": {"Si96": 1.508}, "iao_charge": -0.13}, {"atom": "Si80", "bonds_angstrom": {"Si96": 2.317, "Si85": 2.331, "Si70": 2.353, "Ge71": 2.387}, "bond_angles_degrees": [90.0, 111.6, 113.1, 113.2, 113.2, 113.7], "iao_charge": 0.01, "iao_charge_in_the_clean_stack": 0.03}, {"atom": "Si75", "bonds_angstrom": {"Si83": 2.307, "Si96": 2.329, "Si72": 2.339, "Ge67": 2.381}, "bond_angles_degrees": [91.8, 108.9, 111.1, 112.7, 112.8, 117.6], "iao_charge": 0.01, "iao_charge_in_the_clean_stack": 0.02}, {"atom": "Si96", "bonds_angstrom": {"H209": 1.508, "Si80": 2.317, "Si75": 2.329, "Ge91": 2.385}, "bond_angles_degrees": [88.6, 88.7, 88.8, 117.7, 119.5, 122.7], "iao_charge": 0.11, "iao_charge_in_the_clean_stack": -0.08}, {"atom": "Ge91", "bonds_angstrom": {"Si102": 2.363, "Si99": 2.363, "Si96": 2.385, "Si81": 2.386}, "bond_angles_degrees": [88.4, 98.2, 102.7, 118.1, 118.7, 119.5], "iao_charge": -0.22, "iao_charge_in_the_clean_stack": -0.21}, {"atom": "Si87", "bonds_angstrom": {"Si78": 2.352, "Si79": 2.353, "Ge93": 2.435}, "bond_angles_degrees": [98.2, 100.8, 105.3], "iao_charge": -0.27, "iao_charge_in_the_clean_stack": 0.02}, {"atom": "Ge103", "bonds_angstrom": {"Si105": 2.402, "Si125": 2.468, "Si104": 2.557, "Ge95": 2.601}, "bond_angles_degrees": [101.3, 102.0, 103.3, 107.9, 109.3, 129.1], "iao_charge": -0.27}, {"atom": "Si104", "bonds_angstrom": {"O144": 1.67, "O196": 1.676, "Si89": 2.464, "Ge103": 2.557}, "bond_angles_degrees": [91.2, 93.1, 98.4, 104.4, 106.8, 155.1], "iao_charge": 0.98, "iao_charge_in_the_clean_stack": 1.03}], "distances_across_the_defect_angstrom": {"Si80–Si96": 2.32, "Si75–Si96": 2.33, "Si96–Ge91": 2.39, "Si80–Si75": 3.98, "Si80–Ge91": 4.06, "Si75–Ge91": 4.14}, "new_bonds_angstrom": {"Si75–Si96": 2.33, "Si80–Si96": 2.32, "Ge91–Si96": 2.39, "Si96–H209": 1.51, "Ge103–Si104": 2.56}, "broken_bonds_angstrom": {"Si87–Si96": 4.32, "Si96–Ge103": 4.75, "Si96–Si104": 4.42}, "largest_move_of_a_host_atom_angstrom": {"within 5 Å": 3.21, "beyond": 1.03}, "included_correction_for_periodic_images_eV": 0.02, "near_atoms_angstrom": {"Si96": [-0.2, 0.2, 0.16], "H209": [0.66, -0.67, -0.72], "Si80": [-2.08, -0.77, -0.8], "Si75": [0.7, 2.08, -0.89], "Ge91": [0.81, -0.83, 2.06], "Si81": [2.18, -2.09], "Si70": [-0.69, -2.12, -2.14], "Ge67": [2.16, 0.73, -2.2], "Si73": [0.71, -3.44, -0.74], "Ge59": [0.7, -0.72, -3.51], "Si76": [3.51], "Si83": [1.96, 3.32, 0.59], "Si85": [-3.36, -1.99, 0.72], "Ge71": [-3.37, 0.74, -2.12], "Si102": [-0.28, -2.64, 3.12], "Si72": [-0.74, 3.39, -2.19], "Si99": [2.4, 0.4, 3.3], "Si87": [-3.19, 3.27, 0.73], "Si89": [0.23, 4.3, 1.86], "Si104": [-1.46, 3.14, 3.21], "Ge95": [-4.43, -0.27, 2.08], "Ge103": [-3.15, 1.28, 3.73], "O196": [-0.47, 2.63, 4.46], "Si79": [-4.67, 2.19, -0.74], "Si78": [-2.14, 4.69, -0.83], "Si125": [-2.29, -0.11, 5.57], "O144": [-2.13, 4.56, 3.77], "Ge93": [-4.72, 4.7, 1.96], "Si105": [-4.94, 2.45, 4.81]}}], "hydrogen's_vibrations_in_r²SCAN": {"charge": "−1", "stretches_with_only_that_bond's_atoms_moving_per_cm": [{"bond": "Si96–H209", "length_angstrom": 1.503, "with_H": {"harmonic": 2028, "anharmonic_fundamental": 1934}, "with_D": {"harmonic": 1459, "anharmonic_fundamental": 1411}}], "harmonic_modes_of_its_H_with_all_other_atoms_held_per_cm": [779, 850, 1997], "their_zero_point_energy_eV": {"H": 0.225, "D": 0.159}}, "higher_forms_with_the_passivant": {"charge +1": {"r²SCAN": [{"eV_higher": 0.38, "net_spin_moment_mu_B": 0, "new_bonds_angstrom": {"Si96–H209": 1.5}}, {"eV_higher": 0.49, "net_spin_moment_mu_B": 0, "new_bonds_angstrom": {"Si75–H209": 1.49}}, {"eV_higher": 0.62, "net_spin_moment_mu_B": 0, "new_bonds_angstrom": {"Si80–H209": 1.49}}, {"eV_higher": 1.54, "net_spin_moment_mu_B": 0, "new_bonds_angstrom": {"Si96–H209": 1.6, "Si104–H209": 1.64}, "broken_bonds_angstrom": {"Si96–Si104": 3.01}}]}, "charge 0": {"HSE06": [{"eV_higher": 0.03, "net_spin_moment_mu_B": 1, "new_bonds_angstrom": {"Si75–Si96": 2.38, "Si80–Si96": 2.37, "Si96–H209": 1.5, "Ge103–Si104": 2.59}, "broken_bonds_angstrom": {"Si96–Ge103": 3.8, "Si96–Si104": 3.49}}], "r²SCAN": [{"eV_higher": 0.16, "net_spin_moment_mu_B": 1, "new_bonds_angstrom": {"Si75–Si96": 2.38, "Si80–Si96": 2.37, "Ge91–H209": 1.61, "Ge103–Si104": 2.59}, "broken_bonds_angstrom": {"Si96–Ge103": 3.74, "Si96–Si104": 3.47}}, {"net_spin_moment_mu_B": 1, "new_bonds_angstrom": {"Si96–H209": 1.49}}, {"net_spin_moment_mu_B": 1, "new_bonds_angstrom": {"Si75–H209": 1.49}}, {"eV_higher": 0.59, "net_spin_moment_mu_B": 1, "new_bonds_angstrom": {"Si80–H209": 1.49}}, {"eV_higher": 0.7, "net_spin_moment_mu_B": 1, "new_bonds_angstrom": {"Ge91–H209": 1.54}}, {"eV_higher": 1.68, "net_spin_moment_mu_B": 1, "new_bonds_angstrom": {"Si75–Si96": 2.57, "Si96–H209": 1.48}, "broken_bonds_angstrom": {"Si96–Ge103": 3.3}}]}, "charge −1": {"r²SCAN": [{"eV_higher": 0.36, "net_spin_moment_mu_B": 0, "new_bonds_angstrom": {"Si75–Si96": 2.42, "Si80–Si96": 2.43, "Ge91–H209": 1.58, "Ge103–Si104": 2.57}, "broken_bonds_angstrom": {"Si96–Ge103": 3.54, "Si96–Si104": 3.09}}, {"eV_higher": 0.42, "net_spin_moment_mu_B": 0, "new_bonds_angstrom": {"Si96–H209": 1.48}}, {"eV_higher": 0.6, "net_spin_moment_mu_B": 0, "new_bonds_angstrom": {"Si89–Si96": 2.35, "Si96–H209": 1.49, "Ge103–Si104": 2.46}, "broken_bonds_angstrom": {"Si89–Si104": 3.53, "Si96–Ge103": 3.64}}, {"eV_higher": 0.7, "net_spin_moment_mu_B": 0, "new_bonds_angstrom": {"Si80–H209": 1.51}}, {"eV_higher": 0.78, "net_spin_moment_mu_B": 0, "new_bonds_angstrom": {"Ge91–H209": 1.53}}, {"eV_higher": 1.69, "net_spin_moment_mu_B": 0, "new_bonds_angstrom": {"Si96–H209": 1.64, "Si104–H209": 1.65}, "broken_bonds_angstrom": {"Si96–Si104": 3.09}}]}}, "charges_tried_and_not_held_with_the_passivant": {"r²SCAN": {"+3": "a hole lay in the stack's own filled states, wholly or in part", "+2": "a hole lay in the stack's own filled states, wholly or in part", "−3": "an electron lay in the stack's own empty states, wholly or in part"}}, "run_times": ["r²SCAN relaxation in our DFT code, 92 runs (207 to 209 atoms): 37 to 902 s each on 16 vCPUs (AMD EPYC, AMD EPYC 9755, AMD EPYC 9R45, Intel Xeon, Intel Xeon 6975P-C, Intel Xeon Platinum 8488C).", "search of the defect's forms with the learned potential PET-MAD, 6 runs (207 to 209 atoms): 178 to 252 s each on 16 vCPUs (AMD EPYC, Intel Xeon).", "r²SCAN single point with a search for lower states in our DFT code, 11 runs (207 to 209 atoms): 89 to 682 s each on 16 vCPUs (AMD EPYC, AMD EPYC 9R45, Intel Xeon, Intel Xeon 6975P-C).", "r²SCAN rough single points on the proposed forms in our DFT code, 13 runs (207 to 209 atoms): 36 to 177 s each on 16 vCPUs (AMD EPYC, AMD EPYC 9755, Intel Xeon, Intel Xeon 6975P-C).", "relaxations with a learned potential, and not DFT, 26 runs (207 to 209 atoms): 2 to 13 s each on one shared H100.", "HSE06 relaxation in our DFT code, 21 runs (207 to 209 atoms): 214 to 1,357 s each on 16 vCPUs (AMD EPYC, AMD EPYC 9755, AMD EPYC 9R45, Intel Xeon, Intel Xeon 6975P-C).", "HSE06 single point with a search for lower states in our DFT code, 4 runs (208 atoms): 30 to 34 s each on one H100.", "HSE06 single point with a search for lower states in our DFT code, 8 runs (207 to 209 atoms): 425 to 1,024 s each on 32 vCPUs (AMD EPYC, AMD EPYC 9755, Intel Xeon).", "r²SCAN relaxation in our DFT code, 59 runs (208 atoms): 11 to 47 s each on one H100.", "r²SCAN single point with a search for lower states in our DFT code, 10 runs (208 atoms): 10 to 43 s each on one H100.", "HSE06 relaxation in our DFT code, 6 runs (208 atoms): 16 to 24 s each on one H100.", "HISS single point with a search for lower states in our DFT code, 5 runs (207 atoms): 470 to 885 s each on 32 vCPUs (AMD EPYC, AMD EPYC 9755, Intel Xeon).", "HISS single point with a search for lower states in our DFT code (208 atoms): 58 s on one H200.", "TASK single point with a search for lower states in our DFT code, 6 runs (207 to 208 atoms): 91 to 512 s each on 16 vCPUs (AMD EPYC, Intel Xeon).", "HISS single point with a search for lower states in our DFT code, 3 runs (208 atoms): 44 to 55 s each on one H100.", "TASK single point with a search for lower states in our DFT code, 3 runs (208 atoms): 12 to 18 s each on one H100.", "r²SCAN displacements of hydrogen in our DFT code (208 atoms): 434 s on 16 vCPUs (Intel Xeon 6975P-C)."]}